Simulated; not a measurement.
{"formula": "RbCd(CO3)F", "space_group": "P-6c2", "property": "spin–orbit splittings at the band edges", "method": {"name": "r²SCAN with spin–orbit coupling", "program": "dft", "known_error": "In our tests on 11 semiconductors with no atom heavier than tellurium, r²SCAN's split-off energies were typically 5% under the measured ones (in Carrier and Wei, arXiv:cond-mat/0403409), while its gaps are usually too narrow, and its spin splittings have had only one test against measurement (Sakano et al., arXiv:1205.3005)."}, "notes": ["The bands, and so the gap, were made self-consistent with spin–orbit coupling, with no atom moved.", "The remaining notes are on the crystal's structure and ground state.", "The gap in r²SCAN is typically 20 to 30% too narrow, by our tests."], "values": {"r²SCAN_gap_without_the_coupling_eV": 3.77, "r²SCAN_gap_with_the_coupling_eV": 3.77, "valence_top_at": "Γ", "conduction_bottom_at": "Γ", "valence_spin_splitting_meV": 0, "valence_spin_splitting_coefficient_α_eV_Å": "under 0.05", "conduction_spin_splitting_meV": 0, "conduction_spin_splitting_coefficient_α_eV_Å": "under 0.05"}, "measured": ["Measured: band gap 5.05 eV (powder, 295 K, UV-vis diffuse reflectance)."], "structure": {"cell": {"a": 5.215, "c": 9.093}, "sites": [["Rb", "2a", 0, 0, 0], ["Cd", "2d", "1/3", "2/3", 0.25], ["C", "2f", "2/3", "1/3", 0.25], ["O", "6k", 0.3952, 0.1231, 0.25], ["F", "2c", "1/3", "2/3", 0]], "relaxed_in": "r²SCAN", "starting_structure": "a measured one from the Crystallography Open Database"}, "ground_state": {"method": "r²SCAN", "program": "dft", "energy_above_hull_meV_per_atom": 0, "magnetic_order": "none"}, "notes_on_the_results": {"notes": ["Without the coupling, neither edge is a threefold level that lies clear of the other bands, so no split-off energy is given.", "Spins at the valence edge: the band's two branches lie within 1 meV of each other. Near Γ they have no splitting that is linear in k, or one with a coefficient under 0.05 eV Å.", "Spins at the conduction edge: the band's two branches lie within 1 meV of each other. Near Γ they have no splitting that is linear in k, or one with a coefficient under 0.05 eV Å."]}, "run_times": {"this_property": ["r²SCAN+SOC single point with band energies (14 atoms, 75 k-points, with a search for the band edges over many further k-points): 24 s on 16 vCPUs (AMD EPYC)."]}}